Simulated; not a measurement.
{"formula": "NaCrO2", "space_group": "R-3m", "property": "effective masses", "method": {"name": "r²SCAN+U without spin–orbit coupling or phonons, as the bare bands' conductivity masses, averaged over each edge's carriers at 300 K", "program": "The DFT code and BoltzTraP2 26.3.1"}, "notes": ["A carrier's mass is the harmonic mean over directions.", "The distance to the next band is the least at one k-point, among the states within 0.1 eV of the edge.", "The masses are averaged over magnetic domains.", "The moments are held in their order, which a real crystal may have lost at 300 K. Another order, even of nearly the same energy, can halve or double a heavy mass.", "The magnetic cell is 4 times as large as the crystal's primitive cell. That folds the bands, so the next band can be the same one, brought from another wavevector.", "These masses can depend strongly on the U, and with the same U two codes differed by a quarter in one of our tests. Real carriers in such a crystal may hop as small polarons, which are left out.", "The remaining notes are on the crystal's structure and ground state.", "In our tests on oxides, the gap in r²SCAN with a U missed measured ones by 0.5 eV on average, and was about as often too wide as too narrow.", "r²SCAN+U can choose the wrong magnetic order, or give one to a crystal that really has none."], "caution": "Some of these results are doubtful; see the notes after them.", "structure": {"cell": {"a": 2.977, "c": 15.889}, "sites": [["Na", "3a", 0, 0, 0], ["Cr", "3b", 0, 0, 0.5], ["O", "6c", 0, 0, 0.233]], "relaxed_in": "r²SCAN+U (U = 1 eV on Cr)", "starting_structure": "a calculated one from the Materials Project"}, "values": {"electron_mass_mₑ": 1.8, "electron_masses_by_direction_mₑ": {"in the ab plane": 1.5, "along c": 3.4}, "electron_density_of_states_mass_mₑ": 3.1, "effective_density_of_conduction_states_at_300_K_per_cm3": 1.4e+20, "distance_to_the_next_conduction_band_of_its_spin_eV": 0.0, "hole_mass_mₑ": 3.8, "hole_masses_by_direction_mₑ": {"in the ab plane": 3.5, "along c": 4.5}, "hole_density_of_states_mass_mₑ": 4.9, "effective_density_of_valence_states_at_300_K_per_cm3": 2.7e+20, "distance_to_the_next_valence_band_of_its_spin_eV": 0.06}, "ground_state": {"method": "r²SCAN+U", "program": "dft", "energy_above_hull_meV_per_atom": 0, "magnetic_order": "antiferromagnetic"}, "notes_on_the_results": {"notes": ["The remaining notes are on the crystal's structure and ground state.", "A non-collinear magnetic order, of which none was calculated, is likely to be lower.", "In its magnetic order, a distortion strains the crystal by up to 0.3% and shifts atoms by up to 0.01 Å, which is averaged out in the structure that is given."], "on_the_method": {"known_error": "We have no test on magnets or on bands as narrow as its holes', whose masses depend strongly on the functional and the U, and whose real carriers often hop as small polarons."}}, "run_times": {"this_property": ["r²SCAN+U single point with band energies, 6 runs (16 atoms, 400 k-points, spin-polarised): from 13 s (bands at 1 k-point) to 30 s (bands at 320 k-points) on 16 vCPUs (AMD EPYC), summing to 2.3 min.", "BoltzTraP2, band interpolation and Boltzmann transport (16 atoms, 16 bands, 599 irreducible k-points): 14 s on 4 vCPUs (AMD EPYC).", "Together these used 38 vCPU-minutes."]}}